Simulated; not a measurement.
{"formula": "SrMg14NiO16", "space_group": "P4/mmm", "property": "phonon spectrum", "method": {"name": "harmonic phonons by finite displacements in r²SCAN+U", "program": "The DFT code for the forces and phonopy 4.13 for the interpolation, with our own scripts for the force constants and sums", "known_error": "In our tests of r²SCAN on magnetic insulators, mostly with a U, the highest optical frequency at Γ, without any longitudinal shift, was typically 1% from the measured one and at worst 35% (17 crystals), and the entropy, which lacks the spins' part, up to 22% too low (4)."}, "notes": ["The force constants are from frozen waves at 6 distinct wavevectors, on a superlattice that is at least 8 Å across.", "The LO–TO splitting is from Born charges and ε∞ found by perturbation theory with PBEsol+U, on the crystal as relaxed in PBEsol+U, with a U of 6.2 eV on Ni, so the longitudinal modes and the highest frequency are less sure than the rest.", "The optical frequencies at Γ are without the shift of the longitudinal modes.", "On a superlattice under 10 Å across the displacements may be off by 5% or more, since it has few of the long waves on which they rest.", "The sums over the modes are given whether or not the crystal survives to each temperature, and leave out anharmonicity, thermal expansion and the spins' part.", "But for a few atoms, the crystal's cell is nearly 16 copies of a smaller one.", "The smaller cell's bands and phonon branches are folded into this one's zone, so a gap may be direct, or a state or mode lie at Γ, only by that folding.", "An instability between the calculated wavevectors could be missed, as could a weak one to a uniform strain.", "The Debye temperature is that of a Debye spectrum with the same mean frequency, and can lie far from the usual one, which rests on the sound waves.", "The dispersion's lines are in the reciprocal axes of the conventional cell, and run from Γ up to the wave that doubles the primitive cell. A point with * is interpolated, which is least sure for the lowest branches, and can make a real mode imaginary. At ζ = 0 the longitudinal modes have their shift for that direction. On a superlattice under 10 Å across, a low mode with * can be off by half or more, as one was in our test of HfVGe. Only the lowest and the highest modes are listed, and … stands for the rest.", "The remaining notes are on the crystal's structure and ground state.", "In our tests on oxides of divalent Mn or Ni, the gap in r²SCAN with a U was mostly too narrow, by up to 1.8 eV.", "r²SCAN+U can choose the wrong magnetic order, or give one to a crystal that really has none."], "values": {"has_imaginary_modes": false, "highest_frequency_cm-1": 813, "optical_frequencies_at_gamma_cm-1": [37, 37, 128, 189, 189, 191, 204, 205, 205, 208, 209, 214, 214, 225, 247, 258, 258, 267, 271, 273, 273, 284, 284, 288, 290, 291, 291, 292, 297, 297, 298, 303, 305, 308, 321, 321, 322, 326, 326, 327, 327, 329, 334, 336, 336, 341, 341, 350, 355, 360, 360, 361, 364, 374, 374, 375, 375, 380, 390, 392, 406, 408, 408, 411, 412, 418, 420, 420, 428, 428, 447, 447, 455, 459, 465, 473, 473, 480, 507, 507, 507, 521, 562, 562, 573, 593, 598, 598, 656, 656, 662, 684, 720], "highest_longitudinal_frequency_at_gamma_cm-1": 759, "frequencies_at_zone_boundary_cm-1": {"X": [34, 98, 100, 106, 108, 123, 149, 166, 168, 193, 200, 202, 204, 213, 231, 233, 243, 245, 249, 251, 258, 262, 266, 273, 275, 277, 282, 285, 290, 298, 298, 304, 304, 306, 307, 311, 312, 312, 313, 315, 319, 326, 331, 334, 335, 342, 345, 346, 347, 348, 350, 351, 351, 355, 360, 363, 368, 380, 381, 387, 388, 391, 400, 403, 405, 414, 416, 416, 424, 425, 428, 431, 434, 439, 445, 450, 473, 475, 489, 490, 496, 510, 518, 522, 532, 534, 551, 582, 608, 611, 611, 656, 670, 681, 720, 741], "M": [80, 80, 115, 126, 126, 133, 144, 146, 164, 164, 206, 206, 222, 230, 233, 244, 244, 245, 250, 266, 266, 267, 270, 270, 271, 273, 273, 276, 279, 284, 284, 286, 298, 300, 300, 300, 306, 315, 315, 315, 320, 330, 334, 342, 342, 342, 345, 345, 350, 355, 358, 358, 361, 362, 362, 363, 367, 371, 375, 389, 389, 390, 396, 396, 399, 399, 413, 413, 420, 424, 426, 426, 441, 446, 454, 460, 467, 487, 487, 496, 496, 508, 508, 522, 537, 539, 559, 559, 572, 618, 637, 659, 675, 675, 720, 762], "Z": [136, 136, 151, 151, 185, 199, 199, 205, 205, 221, 222, 222, 226, 234, 234, 235, 235, 240, 241, 241, 248, 251, 257, 259, 259, 270, 275, 275, 289, 293, 293, 296, 296, 299, 300, 305, 307, 307, 312, 314, 321, 321, 321, 325, 325, 330, 336, 348, 348, 349, 355, 362, 362, 367, 371, 382, 386, 386, 388, 391, 391, 396, 396, 397, 404, 415, 426, 432, 432, 451, 455, 455, 462, 462, 482, 489, 507, 507, 519, 520, 541, 541, 543, 550, 550, 550, 560, 565, 565, 573, 573, 638, 646, 654, 654, 807], "R": [141, 149, 153, 159, 187, 188, 192, 198, 214, 221, 223, 227, 228, 233, 236, 238, 239, 245, 245, 255, 256, 256, 256, 258, 262, 264, 271, 271, 271, 274, 280, 288, 293, 299, 300, 306, 312, 313, 316, 318, 322, 328, 328, 335, 338, 338, 339, 340, 347, 347, 354, 359, 360, 366, 369, 373, 384, 386, 386, 387, 393, 400, 409, 415, 415, 419, 435, 435, 439, 449, 451, 452, 454, 468, 478, 479, 480, 480, 496, 498, 514, 537, 546, 555, 556, 566, 570, 570, 571, 578, 585, 637, 641, 654, 673, 810], "A": [148, 148, 159, 159, 181, 193, 193, 210, 212, 212, 214, 221, 223, 225, 234, 234, 238, 244, 249, 249, 251, 251, 252, 252, 255, 255, 265, 281, 284, 284, 284, 291, 295, 302, 303, 303, 303, 325, 327, 327, 327, 330, 331, 342, 343, 343, 348, 352, 358, 358, 360, 370, 375, 376, 376, 377, 383, 384, 384, 386, 386, 388, 398, 398, 406, 406, 413, 418, 434, 446, 448, 451, 465, 465, 471, 471, 476, 482, 494, 494, 507, 515, 545, 545, 558, 560, 569, 577, 586, 586, 598, 639, 639, 659, 682, 813]}, "dispersion_cm-1": {"(ζ, 0, 0)": {"ζ = 0": [0, 0, 0, 37, 76, 128, 189, 191, 191, 204, 205, 205, 208, 209, 214, 215, 225, 247, "…", 656, 662, 684, 720, 725], "ζ = 1/4*": [34, 55, 62, 80, 92, 126, 161, 178, 191, 193, 204, 208, 209, 215, 223, "…", 656, 666, 682, 720, 734], "ζ = 1/2": [34, 98, 100, 106, 108, 123, 149, 166, 168, 193, 200, 202, 204, 213, 231, "…", 656, 670, 681, 720, 741]}, "(ζ, ζ, 0)": {"ζ = 0": [0, 0, 0, 37, 76, 128, 189, 191, 191, 204, 205, 205, 208, 209, 214, 215, 225, 247, "…", 656, 662, 684, 720, 725], "ζ = 1/4*": [55, 69, 77, 89, 122, 128, 154, 170, 176, 185, 185, 209, 215, 222, 232, "…", 656, 671, 680, 720, 745], "ζ = 1/2": [80, 80, 115, 126, 126, 133, 144, 146, 164, 164, 206, 206, 222, 230, 233, 244, 244, 245, 250, 266, 266, "…", 637, 659, 675, 675, 720, 762]}, "(0, 0, ζ)": {"ζ = 0": [0, 0, 0, 37, 37, 130, 189, 189, 192, 204, 205, 205, 208, 209, 214, 214, 225, 247, 258, 258, 267, 271, "…", 598, 598, 656, 656, 662, 684, 759], "ζ = 1/4*": [84, 84, 109, 109, 142, 188, 189, 189, 201, 205, 205, 218, 218, 219, 225, 242, 248, 249, 249, 250, 250, "…", 590, 590, 651, 655, 655, 663, 785], "ζ = 1/2": [136, 136, 151, 151, 185, 199, 199, 205, 205, 221, 222, 222, 226, 234, 234, 235, 235, 240, 241, 241, 248, 251, "…", 573, 573, 638, 646, 654, 654, 807]}}, "density_of_states": {"bin_width_cm-1": 50, "percent_of_modes": [0, 1, 3, 5, 10, 15, 16, 15, 10, 7, 6, 5, 2, 3, 0, 1, 0]}, "mean_frequency_cm-1": 365, "mean_frequency_by_element_cm-1": {"Sr": 216, "Mg": 324, "Ni": 221, "O": 418}, "debye_temperature_of_the_mean_frequency_K": 699, "widest_gap_cm-1": 0, "zero_point_energy_meV_per_atom": 67.8, "vibrational_free_energy_meV_per_atom": {"50 K": 68, "100 K": 67, "200 K": 61, "298 K": 48, "600 K": -28, "1000 K": -184}, "vibrational_entropy_J_per_K_mol_atoms": {"50 K": 0.4, "100 K": 2.3, "200 K": 9.3, "298 K": 16.1, "600 K": 31.2, "1000 K": 43.4}, "isochoric_heat_capacity_J_per_K_mol_atoms": {"50 K": 1.0, "100 K": 5.7, "200 K": 14.7, "298 K": 19.2, "600 K": 23.2, "1000 K": 24.3}, "isochoric_specific_heat_at_298_K_J_per_g_K": 0.825, "mean_on_site_force_constant_N_per_m": {"Sr": 337, "Mg": 169, "Ni": 193, "O": 183}, "rms_displacement_along_one_axis_at_298_K_Å": {"Sr": 0.069, "Mg": 0.07, "Ni": 0.061, "O": 0.076}, "rms_displacement_along_one_axis_at_0_K_Å": {"Sr": 0.035, "Mg": 0.049, "Ni": 0.038, "O": 0.055}, "rms_displacement_by_axis_at_298_K_Å": {"Sr": {"c": 0.049, "perpendicular to c": 0.077}, "Mg": {"c": 0.072, "perpendicular to c": 0.069}, "Ni": {"c": 0.066, "perpendicular to c": 0.059}, "O": {"c": 0.07, "perpendicular to c": 0.079}}}, "structure": {"cell": {"a": 8.547, "c": 4.337}, "sites": [["Sr", "1a", 0, 0, 0], ["Mg", "2f", 0, 0.5, 0], ["Mg", "4j", 0.2564, 0.2564, 0], ["Mg", "4m", 0.2598, 0, 0.5], ["Mg", "4o", 0.2526, 0.5, 0.5], ["Ni", "1c", 0.5, 0.5, 0], ["O", "1b", 0, 0, 0.5], ["O", "1d", 0.5, 0.5, 0.5], ["O", "2e", 0, 0.5, 0.5], ["O", "4k", 0.2507, 0.2507, 0.5], ["O", "4l", 0.2721, 0, 0], ["O", "4n", 0.2538, 0.5, 0]], "relaxed_in": "r²SCAN+U (U = 2.4 eV on Ni)", "starting_structure": "a calculated one from the Materials Project"}, "ground_state": {"method": "r²SCAN+U", "program": "dft", "energy_above_hull_meV_per_atom": 99, "magnetic_order": "antiferromagnetic"}, "notes_on_the_results": {"notes": ["The zone's boundary is listed only where a wave doubles the cell. The softest mode there has 43% of its kinetic energy on Sr, 38% on O and 19% on Mg, and moves the atoms mostly perpendicular to c. O moves furthest.", "The spectrum has no gap wider than 6 cm⁻¹.", "The forces are those of its calculated antiferromagnetic order at 0 K."]}, "run_times": {"this_property": ["r²SCAN+U single point, 79 runs (spin-polarised): from 22 s (64 atoms, 32 k-points) to 5.1 min (128 atoms, 16 k-points) on 16 vCPUs, summing to 1.8 h.", "PBEsol+U single point, 2 runs (64 atoms, spin-polarised): 10 s (3×3×3 k-mesh) and 62 s (81 k-points) on 16 vCPUs (Intel Xeon).", "PBEsol+U relaxation (64 atoms, 3×3×3 k-mesh, spin-polarised, 5 steps): 12 s on 16 vCPUs (AMD EPYC).", "PBEsol+U single point with band energies, 2 runs (64 atoms, 81 k-points, spin-polarised): 11 s (bands at 3 k-points) and 24 s (bands at 25 k-points) on 16 vCPUs (AMD EPYC).", "PBEsol+U DFPT permittivity and Born charges with their ground state (64 atoms, 3×3×3 k-mesh, further k-points of its own for the field's response, spin-polarised): 57 s on 16 vCPUs (AMD EPYC).", "phonopy, phonon spectrum and thermal properties from given force constants (32 atoms): 5 s on 4 vCPUs (AMD EPYC).", "phonopy, phonon density of states from given force constants (32 atoms): 3 s on 4 vCPUs (AMD EPYC).", "phonopy, phonon dispersion from given force constants (32 atoms): 2 s on 4 vCPUs (AMD EPYC).", "Together these used 30 vCPU-hours."]}}